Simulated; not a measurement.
{"formula": "EuSe", "space_group": "Fm-3m", "property": "the elastic constants, and the bulk, shear and Young's moduli, in a hybrid", "method": {"name": "small strains in a hybrid, starting from the crystal as relaxed in HSEsol", "program": "dft", "run_in": "HSEsol", "as_run": ["The DFT code strained the relaxed crystal in HSEsol. Its stresses aren't corrected for its coarse k-mesh, since r²SCAN may not hold this insulator's state."], "in_general": "The crystal is strained slightly along each independent direction, in the hybrid that relaxed it and its own magnetic order. Each cell's atoms are relaxed on a coarse k-mesh, and r²SCAN's change of stress on a fine one corrects for that, except in a magnetic or correlated insulator, or where a strain nearly closes r²SCAN's gap. The moduli are Hill's means at 0 K. The DFT code relaxes the crystal and each strained cell's atoms, and gives the stresses. Our own scripts combine them and fit the constants."}, "caution": "Some of these results are doubtful; see the notes after them.", "values": {"bulk_modulus_in_GPa": 48, "shear_modulus_in_GPa": 33, "Young's_modulus_in_GPa": 81}, "structure": {"cell": {"a": 6.122}, "sites": [["Eu", "4a", 0, 0, 0], ["Se", "4b", 0.5, 0.5, 0.5]], "relaxed_in": "HSEsol", "starting_structure": "a measured one from the Crystallography Open Database"}, "notes_on_the_results": {"notes": ["The DFT code strained the relaxed crystal in HSEsol. Its stresses aren't corrected for its coarse k-mesh, since r²SCAN may not hold this insulator's state.", "Elastic constants in GPa (atoms relaxed under strains of about 1%): C₁₁ = 120, C₁₂ = 11.6, C₄₄ = 23.6.", "A polycrystal, by Hill's mean: bulk modulus 47.8 GPa, shear modulus 33.1 GPa, Young's modulus 80.7 GPa, Poisson's ratio 0.22."]}, "run_times": {"this_calculation": ["HSEsol relaxation in a fixed cell for the elastic constants, 3 runs (2 atoms, 9×9×9 k-mesh, spin-polarised, 1 step): 45 to 97 s each on 16 vCPUs (AMD EPYC), summing to 3.8 min."]}}